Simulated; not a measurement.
{"formula": "Zn5GaAl6", "space_group": "P2/m", "property": "orbital make-up of the electronic states", "method": {"name": "r²SCAN, with Löwdin's projections of the states", "program": "our DFT code", "known_error": "In our tests on 61 crystals, our DFT code and VASP agreed within 0.05 eV on a centre and 1 point on a share nine times in ten, but another choice of orbitals often changes a share by 10 to 60% of itself, and typically moves a centre by 0.1 eV, or by 0.3 for an early metal's d and 0.7 for a metal's p."}, "notes": ["Our DFT code projects the states on free atoms' orbitals, made orthogonal by Löwdin's method, and our own script averages over energy, so counts and shares are approximate.", "A shell's centre is the mean energy of the middle 80% of its filled states, over all its element's atoms, and its marks are the means around their 10% and 90% points. Its count includes its share of the bonds, so a formally empty shell has one too.", "In our tests against measurement (in arXiv:1505.05245 and arXiv:2007.11150), r²SCAN put the d states of Zn and Cd 1.6 to 3.2 eV too high.", "Energies are from the Fermi level, and states are counted down to −17 eV. A shell may have gaps between its marks, so its centre is a mean and needn't be a level. Weight in a distant band can pull a mark far out, and the centre too.", "Densities of states are of both spins, and are converged to about 5%, except beside narrow peaks and in dips. Those at the Fermi level are averaged over about 0.1 eV, so beside a steep edge they take in its tail."], "caution": "Some of these results are doubtful; see the notes after them.", "structure": {"cell": {"a": 4.803, "b": 5.671, "c": 6.824, "beta": 90.21}, "sites": [["Zn", "1a", 0, 0, 0], ["Zn", "2m", 0.3313, 0, 0.6685], ["Zn", "2n", 0.3371, 0.5, 0.6654], ["Ga", "1b", 0, 0.5, 0], ["Al", "2j", 0.5, 0.2476, 0], ["Al", "4o", 0.1685, 0.2484, 0.3359]], "relaxed_in": "r²SCAN", "starting_structure": "a calculated one from the Alexandria database"}, "values": {"filled_shells": {"Zn 3d": {"electrons_per_atom": 9.9, "centre_eV": -7.99, "lower_mark_eV": -8.4, "upper_mark_eV": -7.5}, "Ga 4s": {"electrons_per_atom": 1.2, "centre_eV": -6.13, "lower_mark_eV": -10.7, "upper_mark_eV": -1.2}, "Ga 4p": {"electrons_per_atom": 2.4, "centre_eV": -4.62, "lower_mark_eV": -9.1, "upper_mark_eV": -0.9}, "Al 3p": {"electrons_per_atom": 2.5, "centre_eV": -4.55, "lower_mark_eV": -9.1, "upper_mark_eV": -0.9}}, "states_at_the_fermi_level_per_eV_per_atom": 0.3, "mean_states_per_eV_per_atom_in_ranges_from_the_fermi_level": {"−1.5 to 0 eV": 0.3, "−0.3 to 0 eV": 0.31, "0 to 0.3 eV": 0.32, "0 to 1.5 eV": 0.34}, "shares_at_the_fermi_level_percent": {"Al 3p": 43, "Ga 4p": 7, "Ga 4s": 3, "Zn 3d": 2, "the rest": 45}, "states_at_the_fermi_level_per_eV_per_atom_of_its_element": {"Zn 3d": 0.014, "Ga 4s": 0.1, "Ga 4p": 0.27, "Al 3p": 0.26}}, "ground_state": {"method": "r²SCAN", "program": "our DFT code", "energy_above_hull_meV_per_atom": 55, "magnetic_order": "none"}, "notes_on_the_results": {"notes": ["Within 1.5 eV of the Fermi level the density of states, per eV and atom and averaged over about 0.1 eV, is highest (0.36) at the upper end of that range. Within 1.5 eV of the Fermi level it is lowest (0.28) at −0.95 eV.", "The rest of the states lies in shells that aren't named, such as most elements' outer s, or in no orbital, as between the atoms. At the Fermi level it is so large that the named shells are a poor description. Most metals' empty p shells aren't projected on, so their neighbours' counts and shares take in part of that weight.", "The remaining notes are on the crystal's structure and ground state.", "The crystal's relaxation began in space group P-1 with 12 atoms in the primitive cell, and ended within 0.03 Å of the higher symmetry of space group P2/m.", "Another structure of this formula, one from Alexandria in space group C2/m, lies 12 meV per atom below the crystal."]}, "run_times": {"this_property": ["Our DFT code, r²SCAN single point with density of states (12 atoms, 240 k-points, 1,680-point k-mesh for the density of states): 83 s on 16 vCPUs (Intel Xeon)."]}}